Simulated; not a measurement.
{"formula": "BiS", "space_group": "P-3m1", "property": "band gap", "method": {"name": "HSE06, without phonons or spin–orbit coupling, but for the values that name the coupling", "program": "dft", "known_error": "In our tests HSE06 closed several narrow gaps, of up to 0.3 eV, and an optical one of 0.75 eV. A zero can also be false where the real crystal has a lower symmetry."}, "notes": ["The calculation keeps the crystal's symmetry, so it could miss a gap that needs orbitals or charges to order, or atoms to pair."], "caution": "The crystal's structure or ground state is in some doubt; see the notes after the results.", "values": {"band_gap_eV": 0.0, "band_gap_with_spin_orbit_eV": 0.0}, "structure": {"cell": {"a": 4.095, "c": 22.812}, "sites": [["Bi", "2c", 0, 0, 0.12], ["Bi", "2d", "1/3", "2/3", 0.2787], ["Bi", "2d", "1/3", "2/3", 0.5402], ["S", "2c", 0, 0, 0.3411], ["S", "2d", "1/3", "2/3", 0.0598], ["S", "2d", "1/3", "2/3", 0.7992]], "relaxed_in": "r²SCAN+rVV10", "starting_structure": "a calculated one from the Alexandria database"}, "ground_state": {"method": "r²SCAN+rVV10", "program": "dft", "energy_above_hull_meV_per_atom": 40, "band_gap_eV": 0.0, "band_gap_with_spin_orbit_eV": 0.0, "magnetic_order": "none"}, "notes_on_the_results": {"notes": ["The valence and conduction bands overlap, by at least 0.21 eV.", "When HSE06 is made self-consistent with spin–orbit coupling, any gap is still under 0.05 eV.", "The remaining notes are on the crystal's structure and ground state.", "Learned potentials relaxed some other structures of this formula and put them higher, and DFT didn't calculate them, so one may still be lower."]}, "run_times": {"this_property": ["HSE06 single point with band energies (12 atoms, 98 k-points, bands at 6 k-points): 2.6 min on 16 vCPUs (AMD EPYC).", "HSE06+SOC single point with band energies (12 atoms, 98 k-points, bands at 4 k-points): 4.1 min on 32 vCPUs (AMD EPYC).", "Together these used 2.9 vCPU-hours."]}}